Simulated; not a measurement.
{"formula": "HgGeSe", "space_group": "Pmn2_1", "property": "orbital make-up of the electronic states", "method": {"name": "r²SCAN+rVV10, with Löwdin's projections of the states", "program": "our DFT code", "known_error": "In our tests on 61 crystals, our DFT code and VASP agreed within 0.05 eV on a centre and 1 point on a share nine times in ten, but another choice of orbitals often changes a share by 10 to 60% of itself, and typically moves a centre by 0.1 eV, or by 0.3 for an early metal's d and 0.7 for a metal's p."}, "notes": ["Our DFT code projects the states on free atoms' orbitals, made orthogonal by Löwdin's method, and our own script averages over energy, so counts and shares are approximate.", "A shell's centre is the mean energy of the middle 80% of its filled states, over all its element's atoms, and its marks are the means around their 10% and 90% points. Its count includes its share of the bonds, so a formally empty shell has one too.", "Energies are from the valence-band top, and states are counted down to −17 eV. A shell may have gaps between its marks, so its centre is a mean and needn't be a level. Weight in a distant band can pull a mark far out, and the centre too.", "The shares of the highest filled and the lowest empty state are means over any states that are degenerate with them. Those within 0.3 eV can differ, since a flatter band nearby can outweigh that state.", "These states are calculated without spin–orbit coupling, which would split Hg 5d and Se 4p."], "caution": "Some of these results are doubtful; see the notes after them.", "values": {"filled_shells": {"Hg 5d": {"electrons_per_atom": 10.0, "centre_eV": -6.18, "lower_mark_eV": -6.5, "upper_mark_eV": -5.8}, "Ge 4s": {"electrons_per_atom": 1.8, "centre_eV": -7.11, "lower_mark_eV": -11.3, "upper_mark_eV": -1.2}, "Ge 4p": {"electrons_per_atom": 2.2, "centre_eV": null, "lower_mark_eV": null, "upper_mark_eV": -1.3}, "Se 4p": {"electrons_per_atom": 4.3, "centre_eV": -3.36, "lower_mark_eV": -7.5, "upper_mark_eV": -1.1}}, "shares_within_0.3_eV_of_the_valence_band_top_percent": {"Se 4p": 41, "Ge 4s": 14, "Ge 4p": 10, "Hg 5d": 1, "the rest": 35}, "shares_within_0.3_eV_of_the_conduction_band_bottom_percent": {"Ge 4p": 26, "Se 4p": 17, "Ge 4s": 4, "the rest": 53}, "shares_of_the_highest_filled_state_percent": {"Se 4p": 47, "Ge 4s": 14, "Ge 4p": 7, "the rest": 31}, "shares_of_the_lowest_empty_state_percent": {"Ge 4p": 24, "Se 4p": 18, "Ge 4s": 5, "the rest": 52}}, "structure": {"cell": {"a": 3.644, "b": 7.457, "c": 5.806}, "sites": [["Hg", "2a", 0, 0.0284, 0], ["Ge", "2a", 0, 0.6318, 0.353], ["Se", "2a", 0, 0.6026, 0.7954]], "relaxed_in": "r²SCAN+rVV10", "starting_structure": "a calculated one from the Alexandria database"}, "ground_state": {"method": "r²SCAN+rVV10", "program": "our DFT code", "energy_above_hull_meV_per_atom": 83, "magnetic_order": "none"}, "notes_on_the_results": {"notes": ["Part of Ge 4p lies far down, among the s bands, which pull its lower mark down to −11.6 eV, and can pull its centre too, which comes out at −4.05 eV, so neither is given as a value.", "The rest of the states lies in shells that aren't named, such as most elements' outer s, or in no orbital, as between the atoms. At the conduction-band bottom it is so large that the named shells are a poor description. Most metals' empty p shells aren't projected on, so their neighbours' counts and shares take in part of that weight.", "The remaining notes are on the crystal's structure and ground state.", "The crystal's relaxation moved far from the starting structure.", "Another structure of this formula, one from Alexandria in space group P2_1/m, lies 12 meV per atom below the crystal.", "In r²SCAN+rVV10, a gap as narrow as this crystal's is often half the real one, or less."]}, "run_times": {"this_property": ["Our DFT code, r²SCAN+rVV10 single point with density of states (6 atoms, 160 k-points, 1,200-point k-mesh for the density of states): 18 s on 16 vCPUs (AMD EPYC)."]}}